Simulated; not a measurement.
{"formula": "RbNaZn2P2", "space_group": "P-3m1", "property": "electric field gradients and quadrupole couplings", "method": {"name": "r²SCAN", "program": "dft", "known_error": "In our tests on 74 crystals, 83 quadrupole couplings of various elements lay typically 10% from the measured ones, and within 25% four times in five, though small ones can be far off."}, "notes": ["The gradients are for atoms at rest. Vzz is the tensor's principal value of largest size. A coupling is the size of eQVzz/h, for the isotope's tabulated quadrupole moment Q (Stone, IAEA, INDC(NDS)-0833, 2021).", "The remaining notes are on the crystal's structure and ground state.", "The gap in r²SCAN is typically 20 to 30% too narrow, by our tests."], "structure": {"cell": {"a": 4.046, "c": 9.678}, "sites": [["Rb", "1a", 0, 0, 0], ["Na", "1b", 0, 0, 0.5], ["Zn", "2d", "1/3", "2/3", 0.2854], ["P", "2d", "1/3", "2/3", 0.7206]], "relaxed_in": "r²SCAN", "starting_structure": "a calculated one from the Open Quantum Materials Database"}, "values": {"sites": {"Rb": {"Vzz_1e21_V_per_m2": -7.12, "asymmetry": 0.0, "isotope": "87Rb", "quadrupole_coupling_size_MHz": 23.0, "highest_NQR_line_MHz": 11.5}, "Na": {"Vzz_1e21_V_per_m2": -0.158, "asymmetry": 0.0, "Vzz_axis": "along c", "isotope": "23Na", "quadrupole_coupling_size_MHz": 0.398, "highest_NQR_line_MHz": 0.199}, "Zn": {"Vzz_1e21_V_per_m2": 14.2, "asymmetry": 0.0, "isotope": "67Zn", "quadrupole_coupling_size_MHz": 41.9, "highest_NQR_line_MHz": 12.6}, "P": {"Vzz_1e21_V_per_m2": -1.65, "asymmetry": 0.0}}}, "ground_state": {"method": "r²SCAN", "program": "dft", "energy_above_hull_meV_per_atom": 0, "magnetic_order": "none"}, "run_times": {"this_property": ["r²SCAN single point with electric field gradients (6 atoms, 324 k-points): 14 s on 4 vCPUs (Intel Xeon)."]}}